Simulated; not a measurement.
{"material": "KTa₀.₂₅Sb₀.₇₅O₃/LaAl₀.₅Sc₀.₅O₃ on KTa₀.₂₅Sb₀.₇₅O₃(001)", "family": "junctions of perovskite oxides", "design": {"substrate": "KTa0.25Sb0.75O3", "face": "001", "first": "KTa0.25Sb0.75O3", "second": "LaAl0.5Sc0.5O3"}, "junction": "KTa₀.₂₅Sb₀.₇₅O₃/LaAl₀.₅Sc₀.₅O₃ on KTa₀.₂₅Sb₀.₇₅O₃(001)", "structure": "perovskite", "substrate": "KTa₀.₂₅Sb₀.₇₅O₃", "face": "(001)", "method": {"program": "dft", "version": "0.2.0 for most permittivities and relaxations of superlattices", "settings": "PAW at 520 eV. Each layer is relaxed in r²SCAN as a strained bulk crystal. Its band edges are those of a dielectric-dependent hybrid, which is PBE0 with its share of exact exchange set once to the inverse of the layer's electronic permittivity in r²SCAN. r²SCAN adds the shifts from a finer k-mesh and from spin–orbit coupling. The potentials at the atoms of an r²SCAN superlattice line up the two layers, whose middles are held while the interfaces relax, and the barriers are the mean of its two interfaces'."}, "check_against_measurements": {"summary": "The barrier for holes was compared with five measured junctions (Schafranek et al., 2011; Treske et al., 2015; Baniecki et al., 2017; Kim et al., 2019; Hoffmann et al., 2026), which are too few for a verdict. Two of the five are photoemission values that their authors think 0.3 and 0.4 eV too small, and two more junctions were left out since laboratories disagree. Its mean error was 0.58 eV in a value, more than the measured values' mean size of 0.34 eV, and 0.43 eV in a change between two junctions, which beats predicting no change (0.73 eV) only through one of the five. Two barriers calculated as 1.1 eV were measured as 0.16 and 0.30 eV, and one calculated as −0.54 eV as 0.15 eV. HSE06, which hadn't been chosen beforehand, did better on the same five, with 0.37 eV in a value and 0.16 eV in a change. The barrier for electrons did worse than predicting no change, with a mean error of 1.2 eV on six junctions, whose values were derived from valence offsets and gaps, or from tunnelling fits that their authors call underestimates (Kim et al., 2017 and 2019; Cho et al., 2021). Alloys and the gaps are unchecked.", "properties": {"barrier for holes": {"bar": "missed, with too few cases, an error in a change of 0.43 eV, against a bar of 0.35 and 0.73 for predicting no change, and an error in a value of 0.58 eV, against a bar of 0.17", "least_change_taken_as_resolved": "0.75 eV"}}, "failed": {"barrier for electrons": "an error in a change of 0.83 eV, against a bar of 0.13 and 0.27 for predicting no change"}}, "warnings": "An alloy is one small ordered cell, the interfaces are undoped, and the atoms don't vibrate. Whether a layer could be grown, or would relax its strain, separate or take another structure, is untested. Each bulk layer keeps a centre of inversion, so a ferroelectric is calculated unpolarised. The superlattice's free planes can polarise. In five junctions with a titanate, barring their moves in the plane changed the r²SCAN line-up by up to 0.05 eV. Relaxed in the DFT code's r²SCAN, eleven alloys' lattice constants lay from 0.1% below to 0.8% above the interpolated ones, so an alloy's strains can be out by that much. Two B cations in equal amounts are in rock-salt order, whose gap may be far from a random alloy's. The layers share an AO plane at one interface and a BO₂ plane at the other, and the barriers are the mean of the two. Those planes leave no charge even where the cations' valences differ, so any electron gas is left out.", "definitions": "The barrier for electrons is the second layer's conduction edge less the first's, and that for holes is the first's valence edge less the second's. Of the four methods, the last is the result, and the only one that the check against measurements speaks of. The substrate only sets the lattice in the plane. Strain is positive under tension, against a lattice that in an alloy is interpolated linearly between calculated ones.", "barriers_from_the_first_layer_into_the_second_eV": {"r²SCAN": {"electrons": 3.626, "holes": -0.379}, "HSE06": {"electrons": 3.798, "holes": -0.5}, "dielectric-dependent hybrid": {"electrons": 3.758, "holes": -0.612}, "that hybrid with spin–orbit coupling": {"electrons": 3.759, "holes": -0.617}}, "calculated_alignment": "staggered (type II)", "layers": [{"material": "KTa₀.₂₅Sb₀.₇₅O₃", "is_an_ordered_model_of_an_alloy": true, "strains_along_the_cell_vectors_in_the_plane_percent": [0.0, 0.0], "principal_strains_in_the_plane_percent": [0.0, 0.0], "strain_along_the_growth_percent": -0.14, "mean_bonds_A": {"Ta–O": 1.986, "Sb–O": 1.984}, "mean_B_O_B_angles_degrees": {"in the plane": 180.0, "across the plane": 180.0}, "electronic_permittivity_r2scan": 4.19, "share_of_exact_exchange": 0.239, "orbitals_of_the_edges_r2scan": {"valence": {"O 2p": 1.0}, "conduction": {"O 2s": 0.201, "O 2p": 0.228, "Ta 6s": 0.034, "Ta 5d": 0.006, "Sb 5s": 0.513, "K 4s": 0.013}}, "gap_eV": {"r²SCAN": 1.502, "HSE06": 2.493, "dielectric-dependent hybrid": 3.122, "that hybrid with spin–orbit coupling": 3.131}, "structure_before_relaxing_A": {"symbols": ["O", "O", "O", "O", "O", "O", "O", "O", "O", "O", "O", "O", "Ta", "Sb", "Sb", "Sb", "K", "K", "K", "K"], "cell": [[5.616, 0.0, 0.0], [0.0, 5.616, 0.0], [0.0, 0.0, 7.942]], "positions": [[1.2636, 1.5444, -0.198556], [4.0716, 1.2636, 0.198556], [1.5444, 4.3524, -0.198556], [4.3524, 4.0716, 0.198556], [0.280792, 0.0, 1.9855], [2.527208, 2.808, 1.9855], [1.2636, 1.5444, 4.169556], [4.0716, 1.2636, 3.772444], [1.5444, 4.3524, 4.169556], [4.3524, 4.0716, 3.772444], [-0.280792, 0.0, 5.9565], [3.088792, 2.808, 5.9565], [0.0, 0.0, 0.0], [2.808, 2.808, 0.0], [0.0, 0.0, 3.971], [2.808, 2.808, 3.971], [2.808, 0.0, 1.9855], [0.0, 2.808, 1.9855], [2.808, 0.0, 5.9565], [0.0, 2.808, 5.9565]]}, "structure_after_relaxing_A": {"symbols": ["O", "O", "O", "O", "O", "O", "O", "O", "O", "O", "O", "O", "Ta", "Sb", "Sb", "Sb", "K", "K", "K", "K"], "cell": [[5.616, 0.0, 0.0], [0.0, 5.616, 0.0], [1.4e-05, -3e-06, 7.930695]], "positions": [[1.404524, 1.404463, 7.930686], [4.211556, 1.404534, 4.3e-05], [1.404458, 4.211463, 7.930652], [4.21149, 4.211534, 9e-06], [-1e-06, -2e-06, 1.986376], [2.807891, 2.808018, 1.986855], [1.404314, 1.404916, 3.965368], [4.2111, 1.404316, 3.965289], [1.404913, 4.211681, 3.965406], [4.211699, 4.211081, 3.965327], [5.616015, -1e-06, 5.944319], [2.808122, 2.807979, 5.94384], [0.0, 0.0, -0.0], [2.808, 2.808, -0.0], [7e-06, -1e-06, 3.965347], [2.808007, 2.807999, 3.965347], [2.807944, 2.3e-05, 1.992923], [-7.8e-05, 2.808039, 1.992935], [2.808069, -2.5e-05, 5.937772], [9.1e-05, 2.807959, 5.93776]]}}, {"material": "LaAl₀.₅Sc₀.₅O₃", "is_an_ordered_model_of_an_alloy": true, "strains_along_the_cell_vectors_in_the_plane_percent": [1.23, 1.23], "principal_strains_in_the_plane_percent": [1.23, 1.23], "strain_along_the_growth_percent": -0.86, "mean_bonds_A": {"Al–O": 1.931, "Sc–O": 2.092}, "mean_B_O_B_angles_degrees": {"in the plane": 158.4, "across the plane": 154.8}, "electronic_permittivity_r2scan": 4.54, "share_of_exact_exchange": 0.22, "orbitals_of_the_edges_r2scan": {"valence": {"O 2p": 0.953, "La 5p": 0.021, "La 5d": 0.019}, "conduction": {"O 2p": 0.029, "Sc 3d": 0.367, "La 5d": 0.068, "La 4f": 0.532}}, "gap_eV": {"r²SCAN": 4.749, "HSE06": 5.791, "dielectric-dependent hybrid": 6.268, "that hybrid with spin–orbit coupling": 6.272}, "structure_before_relaxing_A": {"symbols": ["O", "O", "O", "O", "O", "O", "O", "O", "O", "O", "O", "O", "Al", "Sc", "Sc", "Al", "La", "La", "La", "La"], "cell": [[5.616, 0.0, 0.0], [0.0, 5.616, 0.0], [0.0, 0.0, 7.78886]], "positions": [[1.2636, 1.5444, -0.194723], [4.0716, 1.2636, 0.194723], [1.5444, 4.3524, -0.194723], [4.3524, 4.0716, 0.194723], [0.280798, 0.0, 1.947215], [2.527202, 2.808, 1.947215], [1.2636, 1.5444, 4.089153], [4.0716, 1.2636, 3.699707], [1.5444, 4.3524, 4.089153], [4.3524, 4.0716, 3.699707], [-0.280798, 0.0, 5.841645], [3.088798, 2.808, 5.841645], [0.0, 0.0, 0.0], [2.808, 2.808, 0.0], [0.0, 0.0, 3.89443], [2.808, 2.808, 3.89443], [2.808, 0.0, 1.947215], [0.0, 2.808, 1.947215], [2.808, 0.0, 5.841645], [0.0, 2.808, 5.841645]]}, "structure_after_relaxing_A": {"symbols": ["O", "O", "O", "O", "O", "O", "O", "O", "O", "O", "O", "O", "Al", "Sc", "Sc", "Al", "La", "La", "La", "La"], "cell": [[5.616, 0.0, 0.0], [0.0, 5.616, 0.0], [0.020403, 0.0, 7.778676]], "positions": [[1.212968, 1.507784, 7.463585], [4.126497, 1.199512, 0.30901], [1.509906, 4.416488, 7.469666], [4.423436, 4.108216, 0.315091], [0.430745, 0.07819, 1.857505], [2.387456, 2.88619, 2.031833], [1.328699, 1.608488, 4.198348], [4.010766, 1.300216, 3.574247], [1.625637, 4.315784, 4.20443], [4.307704, 4.007512, 3.580328], [5.205658, -0.07819, 5.921171], [3.248947, 2.72981, 5.746843], [0.0, -0.0, -0.0], [2.808, 2.808, -0.0], [0.010202, -0.0, 3.889338], [2.818202, 2.808, 3.889338], [2.84533, -0.14139, 1.949892], [-0.027129, 2.66661, 1.939447], [2.791073, 0.14139, 5.828785], [0.047532, 2.94939, 5.83923]]}}], "superlattice": {"thicknesses_A": {"KTa₀.₂₅Sb₀.₇₅O₃": 21.8, "LaAl₀.₅Sc₀.₅O₃": 25.3}, "atoms_held": [1, 3, 6, 8, 11, 14, 17, 20, 23, 26, 29, 31, 34, 36, 39, 42, 45, 48, 51, 53, 56, 59, 63, 66, 70, 73, 76, 79, 82, 85, 89, 92, 95, 98, 102, 105, 108, 111, 115, 118], "structure_before_relaxing_A": {"symbols": ["O", "O", "O", "O", "O", "O", "O", "O", "O", "O", "O", "O", "O", "O", "O", "O", "O", "O", "O", "O", "O", "O", "O", "O", "O", "O", "O", "O", "O", "O", "O", "O", "O", "Ta", "Ta", "Ta", "Sb", "Sb", "Sb", "Sb", "Sb", "Sb", "Sb", "Sb", "K", "K", "K", "K", "K", "K", "K", "K", "K", "K", "K", "O", "O", "O", "O", "O", "O", "O", "O", "O", "O", "O", "O", "O", "O", "O", "O", "O", "O", "O", "O", "O", "O", "O", "O", "O", "O", "O", "O", "O", "O", "O", "O", "O", "O", "O", "O", "O", "O", "O", "Al", "Al", "Al", "Sc", "Sc", "Sc", "Sc", "Sc", "Sc", "Sc", "Al", "Al", "Al", "La", "La", "La", "La", "La", "La", "La", "La", "La", "La", "La", "La", "La"], "cell": [[5.616, 0.0, 0.0], [0.0, 5.616, 0.0], [0.066348, -8e-06, 47.090108]], "positions": [[1.470858, 1.404458, 47.090099], [1.404524, 1.404463, 7.930686], [1.404538, 1.40446, 15.861381], [4.21157, 1.404531, 7.930738], [4.211584, 1.404528, 15.861433], [1.470792, 4.211458, 47.090065], [1.404458, 4.211463, 7.930652], [1.404472, 4.21146, 15.861347], [4.211504, 4.211531, 7.930704], [4.211518, 4.211528, 15.861399], [5.615999, 5.615998, 1.986376], [5.616013, 5.615995, 9.917071], [5.616027, 5.615992, 17.847766], [2.807891, 2.808018, 1.986855], [2.807905, 2.808015, 9.91755], [2.807919, 2.808012, 17.848245], [1.404314, 1.404916, 3.965368], [1.404328, 1.404913, 11.896063], [1.404342, 1.40491, 19.826758], [4.2111, 1.404316, 3.965289], [4.211114, 1.404313, 11.895984], [4.211128, 1.40431, 19.826679], [1.404913, 4.211681, 3.965406], [1.404927, 4.211678, 11.896101], [1.404941, 4.211675, 19.826796], [4.211699, 4.211081, 3.965327], [4.211713, 4.211078, 11.896022], [4.211727, 4.211075, 19.826717], [5.616015, -1e-06, 5.944319], [5.616029, 5.615996, 13.875014], [2.808122, 2.807979, 5.94384], [2.808136, 2.807976, 13.874535], [2.80815, 2.807973, 21.80523], [0.0, -0.0, 0.0], [5.616014, 5.615997, 7.930695], [5.616028, 5.615994, 15.86139], [2.808014, 2.807997, 7.930695], [2.808028, 2.807994, 15.86139], [5.616007, -1e-06, 3.965347], [5.616021, 5.615996, 11.896042], [5.616035, 5.615993, 19.826737], [2.808007, 2.807999, 3.965347], [2.808021, 2.807996, 11.896042], [2.808035, 2.807993, 19.826737], [2.807944, 2.3e-05, 1.992923], [2.807958, 2e-05, 9.923618], [2.807972, 1.7e-05, 17.854313], [5.615922, 2.808039, 1.992935], [5.615936, 2.808036, 9.92363], [5.61595, 2.808033, 17.854325], [2.808069, 5.615975, 5.937772], [2.808083, 5.615972, 13.868467], [5.616091, 2.807959, 5.93776], [5.616105, 2.807956, 13.868455], [5.616119, 2.807953, 21.79915], [1.197704, 1.507776, 23.438989], [1.218107, 1.507776, 31.217665], [1.23851, 1.507776, 38.996341], [4.131636, 1.199504, 24.06309], [4.152039, 1.199504, 31.841766], [4.172442, 1.199504, 39.620442], [4.126497, 1.199512, 0.30901], [1.494642, 4.41648, 23.44507], [1.515045, 4.41648, 31.223746], [1.535448, 4.41648, 39.002422], [4.428575, 4.108208, 24.069171], [4.448978, 4.108208, 31.847847], [4.469381, 4.108208, 39.626523], [4.423436, 4.108216, 0.315091], [0.435884, 0.078182, 25.611585], [0.456287, 0.078182, 33.390261], [0.47669, 0.078182, 41.168937], [2.392595, 2.886182, 25.785913], [2.412998, 2.886182, 33.564589], [2.433401, 2.886182, 41.343265], [1.333838, 1.60848, 27.952428], [1.354241, 1.60848, 35.731104], [1.374644, 1.60848, 43.50978], [4.015905, 1.300208, 27.328327], [4.036308, 1.300208, 35.107003], [4.056711, 1.300208, 42.885679], [1.630776, 4.315776, 27.95851], [1.651179, 4.315776, 35.737186], [1.671582, 4.315776, 43.515862], [4.312843, 4.007504, 27.334408], [4.333246, 4.007504, 35.113084], [4.353649, 4.007504, 42.89176], [5.190394, 5.537802, 21.896575], [5.210797, 5.537802, 29.675251], [5.2312, 5.537802, 37.453927], [5.251603, 5.537802, 45.232603], [3.254086, 2.729802, 29.500923], [3.274489, 2.729802, 37.279599], [3.294892, 2.729802, 45.058275], [5.621139, 5.615992, 23.75408], [5.641542, 5.615992, 31.532756], [5.661945, 5.615992, 39.311432], [2.813139, 2.807992, 23.75408], [2.833542, 2.807992, 31.532756], [2.853945, 2.807992, 39.311432], [2.808, 2.808, -0.0], [5.631341, 5.615992, 27.643418], [5.651744, 5.615992, 35.422094], [5.672147, 5.615992, 43.20077], [2.823341, 2.807992, 27.643418], [2.843744, 2.807992, 35.422094], [2.864147, 2.807992, 43.20077], [2.850469, 5.474602, 25.703972], [2.870872, 5.474602, 33.482648], [2.891275, 5.474602, 41.261324], [5.59401, 2.666602, 25.693527], [5.614413, 2.666602, 33.472203], [5.634816, 2.666602, 41.250879], [2.775809, 0.141382, 21.804189], [2.796212, 0.141382, 29.582865], [2.816615, 0.141382, 37.361541], [2.837018, 0.141382, 45.140217], [0.052671, 2.949382, 29.59331], [0.073074, 2.949382, 37.371986], [0.093477, 2.949382, 45.150662]]}, "structure_after_relaxing_A": {"symbols": ["O", "O", "O", "O", "O", "O", "O", "O", "O", "O", "O", "O", "O", "O", "O", "O", "O", "O", "O", "O", "O", "O", "O", "O", "O", "O", "O", "O", "O", "O", "O", "O", "O", "Ta", "Ta", "Ta", "Sb", "Sb", "Sb", "Sb", "Sb", "Sb", "Sb", "Sb", "K", "K", "K", "K", "K", "K", "K", "K", "K", "K", "K", "O", "O", "O", "O", "O", "O", "O", "O", "O", "O", "O", "O", "O", "O", "O", "O", "O", "O", "O", "O", "O", "O", "O", "O", "O", "O", "O", "O", "O", "O", "O", "O", "O", "O", "O", "O", "O", "O", "O", "Al", "Al", "Al", "Sc", "Sc", "Sc", "Sc", "Sc", "Sc", "Sc", "Al", "Al", "Al", "La", "La", "La", "La", "La", "La", "La", "La", "La", "La", "La", "La", "La"], "cell": [[5.616, 0.0, 0.0], [0.0, 5.616, 0.0], [0.066348, -8e-06, 47.090108]], "positions": [[1.31092, 1.474007, 46.722504], [1.404524, 1.404463, 7.930686], [1.399894, 1.402978, 15.836693], [4.21157, 1.404531, 7.930738], [4.207962, 1.402012, 15.884321], [1.532545, 4.380118, 46.705884], [1.404458, 4.211463, 7.930652], [1.401024, 4.206939, 15.839975], [4.211504, 4.211531, 7.930704], [4.208462, 4.206264, 15.887301], [5.721743, 5.62355, 2.005648], [5.616013, 5.615995, 9.917071], [5.688679, 5.613963, 17.84755], [2.71006, 2.820697, 2.062297], [2.807905, 2.808015, 9.91755], [2.70253, 2.793513, 17.836902], [1.397409, 1.393796, 4.04039], [1.404328, 1.404913, 11.896063], [1.47114, 1.323388, 19.986372], [4.219772, 1.399083, 3.955457], [4.211114, 1.404313, 11.895984], [4.204973, 1.38174, 19.730493], [1.38916, 4.21916, 4.04352], [1.404927, 4.211678, 11.896101], [1.439088, 4.235947, 19.966949], [4.21642, 4.22543, 3.957237], [4.211713, 4.211078, 11.896022], [4.17381, 4.241178, 19.71714], [5.593738, 0.002211, 5.975996], [5.616029, 5.615996, 13.875014], [2.834756, 2.808805, 5.952371], [2.808136, 2.807976, 13.874535], [2.974643, 2.815752, 21.703438], [-0.050563, 0.015107, 0.06414], [5.616014, 5.615997, 7.930695], [5.623582, 5.613352, 15.858855], [2.808014, 2.807997, 7.930695], [2.802775, 2.804149, 15.847829], [5.621094, 5.617748, 4.008185], [5.616021, 5.615996, 11.896042], [5.601317, 5.603052, 19.834427], [2.796011, 2.810412, 3.983079], [2.808021, 2.807996, 11.896042], [2.826147, 2.795672, 19.794177], [2.81183, -0.003146, 2.04117], [2.807958, 2e-05, 9.923618], [2.802595, -0.005989, 17.830422], [5.59265, 2.801044, 2.04217], [5.615936, 2.808036, 9.92363], [5.608884, 2.803263, 17.847049], [2.811544, 5.617043, 5.951821], [2.808083, 5.615972, 13.868467], [5.61145, 2.808721, 5.951893], [5.616105, 2.807956, 13.868455], [5.643646, 2.785016, 21.898585], [1.465702, 1.250806, 23.592056], [1.218107, 1.507776, 31.217665], [1.247063, 1.501915, 38.986658], [4.291992, 1.282161, 23.981295], [4.152039, 1.199504, 31.841766], [4.180594, 1.208589, 39.602975], [4.102067, 1.238525, 0.015883], [1.455794, 4.309881, 23.606719], [1.515045, 4.41648, 31.223746], [1.529213, 4.408122, 38.991141], [4.301947, 4.270706, 23.997726], [4.448978, 4.108208, 31.847847], [4.460524, 4.116569, 39.610264], [4.403748, 4.092711, 0.002896], [0.390223, 0.0366, 25.656696], [0.456287, 0.078182, 33.390261], [0.475459, 0.073404, 41.120017], [2.444473, 2.855622, 25.799892], [2.412998, 2.886182, 33.564589], [2.439139, 2.890023, 41.312906], [1.317177, 1.638923, 27.942518], [1.354241, 1.60848, 35.731104], [1.357065, 1.612677, 43.436584], [3.997326, 1.274209, 27.359759], [4.036308, 1.300208, 35.107003], [4.047673, 1.28926, 42.854315], [1.676735, 4.346911, 27.941409], [1.651179, 4.315776, 35.737186], [1.674354, 4.326882, 43.448288], [4.367265, 3.963857, 27.340482], [4.333246, 4.007504, 35.113084], [4.36451, 3.992819, 42.873364], [5.375029, 5.589506, 21.765769], [5.214583, 5.530678, 29.683395], [5.2312, 5.537802, 37.453927], [5.305612, 5.580646, 45.120678], [3.252239, 2.735407, 29.507399], [3.274489, 2.729802, 37.279599], [3.241668, 2.718405, 45.007609], [5.691981, 5.58772, 23.806221], [5.641542, 5.615992, 31.532756], [5.660781, 5.616383, 39.284559], [2.819107, 2.772186, 23.786648], [2.833542, 2.807992, 31.532756], [2.855144, 2.808213, 39.29124], [2.799879, 2.841548, 0.046756], [5.629433, 5.629295, 27.653363], [5.651744, 5.615992, 35.422094], [5.685602, 5.608194, 43.112283], [2.845077, 2.81043, 27.650146], [2.843744, 2.807992, 35.422094], [2.845839, 2.812138, 43.163466], [2.833676, 5.512903, 25.704098], [2.870872, 5.474602, 33.482648], [2.890101, 5.473296, 41.220925], [5.623263, 2.725783, 25.647968], [5.614413, 2.666602, 33.472203], [5.639437, 2.667229, 41.212504], [2.82124, -0.033826, 22.030111], [2.800099, 0.150279, 29.583019], [2.816615, 0.141382, 37.361541], [2.847581, 0.163744, 45.067673], [0.056799, 2.960588, 29.580133], [0.073074, 2.949382, 37.371986], [0.031679, 2.919037, 45.078143]]}}, "run_times": ["r²SCAN relaxation of a strained layer in the DFT code, 4 runs (20 atoms): 28 to 88 s each on 16 vCPUs (AMD EPYC, Intel Xeon).", "r²SCAN bands and permittivity of a strained layer in the DFT code, 2 runs (20 atoms): 83 to 102 s each on 16 vCPUs (AMD EPYC, Intel Xeon).", "r²SCAN, HSE06, dielectric-dependent hybrid and spin–orbit levels of a strained layer in the DFT code, 2 runs (20 atoms): 124 to 275 s each on 16 vCPUs (AMD EPYC, Intel Xeon).", "r²SCAN relaxation of the superlattice (120 atoms): 227 s on 16 vCPUs (Intel Xeon)."]}